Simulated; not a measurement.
{"formula": "Mg3NiO4", "space_group": "Pm-3m", "property": "Bader charges", "method": {"name": "r²SCAN+U (U = 2.4 eV on Ni), with Bader's analysis of the density", "program": "our DFT code", "known_error": "In our tests on over 100 crystals, our DFT code's and VASP's mean charges of an element differed by 0.01 e in the median, and by about 0.3 e at most, in perchlorates, where our DFT code's match a calculation with all the electrons."}, "notes": ["Sites are numbered by element in the order of the structure's list, and are given only where an element's atoms differ by 0.05 e or more.", "A Bader charge is not an oxidation state: in a salt it's usually smaller, and in an alloy it also counts how the atoms share the space.", "Our own script averages the atoms' charges, and gives any maximum of the density on a bond between two like atoms of a non-metal or metalloid to those atoms.", "The remaining notes are on the crystal's structure and ground state.", "In our tests on oxides of divalent Mn or Ni, the gap in r²SCAN with a U was mostly too narrow, by up to 1.8 eV.", "r²SCAN+U can choose the wrong magnetic order, or give one to a crystal that really has none."], "values": {"mean_charges_e": {"Mg": 1.75, "Ni": 1.24, "O": -1.62}, "charges_of_unlike_sites_e": {"O1": -1.74, "O2": -1.58}, "mean_basin_volumes_Å3": {"Mg": 4.4, "Ni": 8.7, "O": 13.0}}, "structure": {"cell": {"a": 4.201}, "sites": [["Mg", "3c", 0, 0.5, 0.5], ["Ni", "1a", 0, 0, 0], ["O", "1b", 0.5, 0.5, 0.5], ["O", "3d", 0.5, 0, 0]], "relaxed_in": "r²SCAN+U (U = 2.4 eV on Ni)", "starting_structure": "a calculated one from the Materials Project"}, "ground_state": {"method": "r²SCAN+U", "program": "our DFT code", "energy_above_hull_meV_per_atom": 0, "magnetic_order": "antiferromagnetic"}, "run_times": {"this_property": ["Our DFT code, r²SCAN+U single point with Bader charges (16 atoms, 7×7×7 k-mesh, spin-polarised): 11 s on 4 vCPUs (AMD EPYC)."]}}